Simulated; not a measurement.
{"formula": "Y2P4O13", "space_group": "C222_1", "property": "elastic stiffness", "method": {"name": "r²SCAN, from the stresses under strains of about 1% with the atoms relaxed, at 0 K", "program": "dft", "known_error": "In our tests of r²SCAN on semiconductors and insulators without moments, the bulk modulus was typically 6% from the measured one (167 crystals), and the shear modulus 4%, mostly too high (57)."}, "notes": ["The constants are the independent ones, in Voigt's notation, with x along a and y in the plane of a and b.", "The first three moduli are a polycrystal's, as Hill's means of Reuss's and Voigt's bounds, and they give the sound speeds and the Debye temperature. The hydrostatic bulk modulus is a single crystal's, in the limit of zero pressure. The minimum conductivity is Cahill's estimate of what vibrations alone would carry in the same solid fully disordered, at high temperature, and isn't the crystal's.", "An elastically stable crystal can still have unstable vibrations.", "The remaining notes are on the crystal's structure and ground state.", "The gap in r²SCAN is typically 20 to 30% too narrow, by our tests."], "caution": "The crystal's structure or ground state is in some doubt; see the notes after the results.", "values": {"bulk_modulus_GPa": 75.9, "shear_modulus_GPa": 36.3, "young_modulus_GPa": 94.0, "poisson_ratio": 0.29, "elastically_stable": true, "elastic_constants_GPa": {"C11": 154, "C12": 21.9, "C13": 30.1, "C22": 136, "C23": 66.7, "C33": 162, "C44": 29.8, "C55": 42.7, "C66": 17.2}, "density_g_per_cm3": 3.23, "hydrostatic_bulk_modulus_GPa": 75.2, "bulk_modulus_bounds_GPa": [75.2, 76.6], "shear_modulus_bounds_GPa": [32.5, 40.2], "universal_anisotropy_index": 1.2, "bulk_over_shear_modulus": 2.09, "young_moduli_along_x_y_z_GPa": [147, 108, 127], "linear_compressibilities_along_x_y_z_per_TPa": [5.17, 4.96, 3.17], "longitudinal_sound_speed_km_per_s": 6.21, "transverse_sound_speed_km_per_s": 3.35, "mean_sound_speed_km_per_s": 3.74, "debye_temperature_K": 465, "minimum_lattice_thermal_conductivity_W_per_m_K": 1.2}, "structure": {"cell": {"a": 7.041, "b": 17.35, "c": 8.588}, "sites": [["Y", "8c", 0.2502, 0.1465, 0.1467], ["P", "8c", 0.2138, 0.4359, 0.2737], ["P", "8c", 0.2407, 0.1594, 0.5008], ["O", "4b", 0, 0.4109, 0.25], ["O", "8c", 0.0789, 0.3518, 0.9032], ["O", "8c", 0.0787, 0.1574, 0.3828], ["O", "8c", 0.2044, 0.0837, 0.6062], ["O", "8c", 0.2092, 0.1162, 0.8962], ["O", "8c", 0.2336, 0.4797, 0.7017], ["O", "8c", 0.244, 0.2278, 0.6067]], "relaxed_in": "r²SCAN", "starting_structure": "a calculated one from the Materials Project"}, "ground_state": {"method": "r²SCAN", "program": "dft", "energy_above_hull_meV_per_atom": 7, "magnetic_order": "none"}, "notes_on_the_results": {"notes": ["The remaining notes are on the crystal's structure and ground state.", "Learned potentials relaxed some other structures of this formula and put them higher, and DFT didn't calculate them, so one may still be lower."]}, "run_times": {"this_property": ["r²SCAN relaxation in a fixed cell for the elastic constants, 7 runs (38 atoms, 48 k-points): from 26 s (2 steps) to 79 s (6 steps) on 16 vCPUs (AMD EPYC), summing to 7.4 min."]}}